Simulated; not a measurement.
{"formula": "WMoSe4", "space_group": "P-6m2", "property": "refractive index and optical absorption", "method": {"name": "r²SCAN with spin–orbit coupling, by independent particles, with the shift that would give HSE06's gap without the coupling, and without excitons, local fields or phonons", "program": "dft", "known_error": "In our tests it missed 15 measured gaps of compounds of Tl, Pb or Bi by 0.4 eV on average, mostly too low, and eight refractive indices were 4% too high."}, "notes": ["Each transition is smeared by 0.1 eV, which limits how well an onset is placed.", "Local fields would lower the index and the absorption most for light polarised perpendicular to its layers. In our tests on four layered semiconductors, that index less the one within the layers was 0.2 to 0.6 too high, so a large birefringence may be half the real one, and a small one many times too small or of the wrong sign.", "The onsets share the error of HSE06's gap. In our tests on 150 semiconductors to which it gave 1 to 4 eV, HSE06 missed the measured gap by 0.3 eV on average, and was up to about 1 eV too narrow in ionic ones."], "caution": "Some of these results are doubtful; see the notes after them.", "structure": {"cell": {"a": 3.305, "c": 13.125}, "sites": [["W", "1a", 0, 0, 0], ["Mo", "1d", "1/3", "2/3", 0.5], ["Se", "2h", "1/3", "2/3", 0.1267], ["Se", "2i", "2/3", "1/3", 0.3737]], "relaxed_in": "r²SCAN+rVV10", "starting_structure": "a calculated one from the Open Quantum Materials Database"}, "values": {"refractive_index_at_long_wavelengths": 3.53, "electronic_permittivity": 12.5, "refractive_index_at_589_nm": 4.25, "refractive_index_at_589_nm_by_polarisation": {"across c": 4.65, "along c": 3.34}, "birefringence_at_long_wavelengths": 0.73, "birefringence_at_589_nm": 1.317, "abbe_number": null, "onset_of_direct_absorption_at_1_per_μm_eV": 1.68, "onset_above_band_gap_eV": 0.34, "onset_of_direct_absorption_at_10_per_μm_eV": 2.05, "direct_absorption_at_589_nm_per_μm": 11, "efficiency_of_an_ideal_solar_cell_0.5_μm_thick_by_direct_absorption_percent": 22.8}, "ground_state": {"method": "r²SCAN+rVV10", "program": "dft", "energy_above_hull_meV_per_atom": 3, "magnetic_order": "none"}, "notes_on_the_results": {"notes": ["Every transition is moved up by 0.32 eV, which without the coupling would make the least direct gap 1.64 eV, as in HSE06. The coupling narrows r²SCAN's least direct gap by 0.27 eV, to 1.05 eV, which the shift makes 1.37 eV. It narrows r²SCAN's band gap by 0.07 eV, and the same change turns the 1.42 eV in HSE06 into 1.34 eV.", "Direct absorption that is under 1 per μm, but can still matter in a thick piece, begins at the least direct gap of 1.37 eV.", "Some polarisation reaches 1 per μm at 1.67 eV, and at 2.37 eV all of them do, a spread of 0.70 eV. By axis, it is first reached at 1.67 eV across c and 2.37 eV along c.", "Up to 8 eV, the mean ε₂, smoothed, has peaks of 17 at 3.3 eV and 14 at 5.3 eV.", "Light of 589 nm lies above the direct gap, so the index there is the real part of a complex one, which we haven't tested and which can change fast with the wavelength. The mean index rises by 0.3645 from 656 to 486 nm, for an Abbe number of 8.9, which doesn't count, since the crystal absorbs at or near those wavelengths.", "Sunlight (AM1.5G) offers 34.9 mA/cm² above the band gap of 1.34 eV, of which a film 500 nm thick on a mirror, with no reflection at its front, absorbs 23.9. With only the radiative loss of a perfect absorber with that gap, a film's efficiency would be 22.8%.", "Without the coupling, by the same functional and shift, absorption would reach 1 per μm at 1.82 eV, which is 0.40 eV above its band gap of 1.42 eV; the spread between polarisations would be 0.72 eV; at 589 nm the absorption would be 13 per μm and the index 4.24; a film's efficiency would be 20.2%.", "The remaining notes are on the crystal's structure and ground state.", "The crystal's relaxation began in space group Amm2 with 6 atoms in the primitive cell, and ended within 0.03 Å of the higher symmetry of space group P-6m2.", "At its size, the gap in r²SCAN+rVV10 is typically 20 to 40% too narrow, by our tests, and can be under half the real one."]}, "run_times": {"this_property": ["r²SCAN single point, 2 runs (6 atoms): 6 s (96 k-points) and 13 s (363 k-points) on 4 vCPUs (AMD EPYC).", "r²SCAN single point with band energies, 3 runs (6 atoms, 96 k-points): from 12 s (bands at 131 k-points) to 16 s (bands at 56 k-points) on 4 vCPUs (AMD EPYC), summing to 42 s.", "HSE06 single point with band energies (6 atoms, 128 k-points, bands at 4 k-points): 35 s on 16 vCPUs (AMD EPYC).", "r²SCAN+SOC single point with band energies (6 atoms, 96 k-points, with a search for the band edges over many further k-points): 12 s on 16 vCPUs (AMD EPYC).", "r²SCAN+SOC single point with independent-particle optics (6 atoms, 363 k-points, 9,801-point k-mesh for the optics, 70 empty bands): 12 min on 32 vCPUs (AMD EPYC).", "r²SCAN single point with independent-particle optics (6 atoms, 363 k-points, 9,801-point k-mesh for the optics, 35 empty bands): 3.5 min on 16 vCPUs (AMD EPYC).", "r²SCAN single point with independent-particle optics (6 atoms, 168 k-points, 35 empty bands): 2.5 min on 4 vCPUs (AMD EPYC).", "Together these used 7.6 vCPU-hours."]}}